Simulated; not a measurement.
{"formula": "CsEu(NH2)3", "space_group": "C2/c", "property": "relaxed structure and formation energy", "method": {"name": "r²SCAN", "program": "dft", "known_error": "On compounds other than oxides and halides in our tests, it missed measured formation enthalpies by 0.06 eV per atom and volumes by 1.6% on average. Its competing phases and elements may have used any of our builds. Put on one zero, their energies agreed within 0.13 meV per atom in nine of ten, but about one magnetic run in fifty ended in another state."}, "notes": ["A learned potential took the relaxation's first steps, and DFT finished it. No distortion of lower symmetry was looked for, except any that an order of spins or orbitals brings, so the crystal may be unstable against one.", "The hull is built from a list of measured and predicted phases of these elements, in the same method. Most of those were relaxed by a learned potential and then loosely by DFT, which in a few left the potential's cell as it was.", "The states at the Fermi level are averaged over about 0.1 eV.", "The formation energy leaves out zero-point energy, which matters with so much hydrogen, and in our tests those of compounds rich in N–H bonds lay 0.06 to 0.19 eV per atom below their measured enthalpies.", "A label such as N1 counts that element's sites, in the structure's order.", "r²SCAN can make the volume of a compound of divalent Eu 5% too small.", "r²SCAN can choose the wrong magnetic order in a metal."], "caution": "Some of these results are doubtful; see the notes after them.", "structure": {"cell": {"a": 7.352, "b": 12.407, "c": 7.028, "beta": 108.69}, "sites": [["Cs", "4e", 0, 0.2964, 0.25], ["Eu", "4a", 0, 0, 0], ["N", "4e", 0, 0.8426, 0.25], ["N", "8f", 0.2457, 0.0735, 0.3368], ["H", "8f", 0.1075, 0.2093, 0.8238], ["H", "8f", 0.1535, 0.4856, 0.6101], ["H", "8f", 0.1742, 0.3674, 0.6992]], "relaxed_in": "r²SCAN", "before_relaxation": {"source": "a guess, made by putting other elements into another crystal's structure, and relaxing or resizing it with learned potentials", "space_group": "C2/c", "cell": {"a": 7.673, "b": 12.747, "c": 6.979, "beta": 108.72}, "sites": [["Cs", "4e", 0, 0.2993, 0.25], ["Eu", "4a", 0, 0, 0], ["N", "4e", 0, 0.849, 0.25], ["N", "8f", 0.2315, 0.074, 0.3345], ["H", "8f", 0.107, 0.2014, 0.8133], ["H", "8f", 0.1651, 0.4805, 0.6215], ["H", "8f", 0.2036, 0.3644, 0.7083]]}}, "values": {"formation_energy_eV_per_atom": -0.556, "energy_above_hull_meV_per_atom": 0, "cohesive_energy_eV_per_atom": 3.4, "band_gap_eV": 0.0, "states_at_fermi_level_per_eV_per_atom": 0.18, "unenhanced_sommerfeld_coefficient_mJ_per_K2_per_mol_of_atoms": 0.42, "density_g_per_cm3": 3.64, "volume_Å3_per_atom": 13.8, "magnetic_order": "ferromagnetic", "kind_of_order_is_decided_in_this_method": false, "net_moment_μB_per_formula_unit": 6.91, "dimensions_of_bonding": 3, "is_polar": false, "nearest_neighbours_Å": {"N–H": 1.02, "Eu–N": 2.6, "Cs–N": 3.25}, "neighbours": {"Cs": "8 N at 3.25 to 3.91 Å [2 more N at 4.05 Å]", "Eu": "6 N (2 at 2.60, 2 at 2.63 and 2 at 2.64 Å) [EuN₆ octahedron, angles 79 to 101°]", "N1": "2 H at 1.02 Å (102° apart), 2 Eu at 2.63 Å (Eu–N–Eu 84°) and 4 Cs (2 at 3.72 and 2 at 3.91 Å)", "N2": "2 H at 1.02 Å (101° apart), 2 Eu at 2.60 and 2.64 Å (Eu–N–Eu 84°) and 2 Cs at 3.25 and 3.32 Å", "H1 and H2": "1 N at 1.02 Å", "H3": "1 N at 1.02 Å, facing 1 N at 2.97 Å (N–H···N 164°, beyond van der Waals contact)"}, "shortest_distances_of_other_pairs_Å": {"Eu–Eu": 3.51}, "lowest_mixture_of_other_formulas": [{"formula": "Eu(NH2)2", "space_group": "I4_1/amd", "share_of_atoms": 0.636, "formation_energy_eV_per_atom": -0.618, "structure_is_by_analogy": true}, {"formula": "CsNH2", "space_group": "P2_1/m", "share_of_atoms": 0.364, "formation_energy_eV_per_atom": -0.405, "structure_is_by_analogy": true}], "energy_above_that_mixture_meV_per_atom": -15}, "measured": ["Measured: density 3.68 g/cm³ (distorted perovskite, single crystal, direct density measurement)."], "notes_on_the_results": {"notes": ["Through its 6 N, Eu shares faces with 2 Eu. That count leaves out Cs.", "The formation energy is relative to bcc Cs, distorted bcc Eu (antiferromagnetic in r²SCAN), N₂ molecules and H₂ molecules.", "Another structure of this formula, one built by analogy with a form of RbCaN₃H₆, in space group Cc, lies 2 meV per atom below the crystal, which counts as a tie, and has nearly the same volume.", "The magnetic order is undecided, since the lowest states are too close to rank with confidence.", "It has no gap, as the valence and conduction bands overlap, by at least 0.53 eV. r²SCAN puts europium's filled 4f states too high, which often closes a gap, and then makes its magnetic order unreliable. In that functional the crystal's electrons nearly fill whole bands, so the real one may well be a semiconductor."]}, "run_times": {"relaxation_and_ground_state": ["The learned potential PET-OMat, first guess at the structure, which DFT may not use (22 atoms): 7 s on 4 vCPUs (Intel Xeon).", "r²SCAN single point (22 atoms, 30 k-points, spin-polarised): 24 s on 4 vCPUs (Intel Xeon).", "r²SCAN single point, 14 runs (spin-polarised): from 14 s (22 atoms, 192 k-points, light settings) to 3.3 min (44 atoms, 144 k-points) on 16 vCPUs, summing to 9.8 min.", "r²SCAN relaxation (22 atoms, 150 k-points, spin-polarised, 10 steps): 35 s on 16 vCPUs (AMD EPYC).", "r²SCAN single point with band energies (22 atoms, 288 k-points, bands at 260 k-points, spin-polarised): 74 s on 16 vCPUs (Intel Xeon).", "Together these used 3.1 vCPU-hours."]}}